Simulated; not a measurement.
{"material": "amorphous Sc₀.₈Y₀.₂O₁.₅ on GaN", "family": "amorphous insulators on GaN and silicon carbide", "design": {"channel": "GaN", "host": "Sc", "guest": "Y", "share": 0.2, "nitrogen": 0}, "what": "one periodic stack of amorphous Sc₀.₈Y₀.₂O₁.₅ and GaN(0001), with two interfaces", "formula": "Ga120Sc35Y9H18N120O75", "method": "Quenched from the melt with the learned potential PET-MAD, and partly relaxed in r²SCAN with the channel's inner planes held. The barriers use this stack's line-up, HSE06 edges for the channel, and dielectric-dependent PBE0 edges for the vibrating glass. The channel is two mirrored halves, whose backs are capped with hydrogen and face each other across a gap.", "check_against_measurements": {"summary": "Barriers for holes were compared with 18 photoemission values from three groups, mostly of simple oxides on GaN. A change of insulator within one group's values was 0.63 eV off, against 1.03 eV for predicting no change, but among the metal oxides alone it was hardly better than predicting no change. Barriers for electrons failed the same check (1.6 eV off, no better than no change), and oxynitrides, the interface's own dipole and the other properties are unchecked.", "properties": {"barrier for holes": {"bar": "missed, with an error in a change of 0.63 eV, where 0.5 was allowed and predicting no change gives 1.03", "least_change_taken_as_resolved": "0.65 eV"}}, "failed": {"barrier for electrons": "an error in a change of 1.63 eV, against a bar of 0.50 and 1.60 for predicting no change"}}, "known_limit": "Against 12 measured cases on GaN and SiC, ten of this method's conduction edges were within about 0.8 eV, as often high as low. MgO's was about 3 eV too low, and that of an oxide of Al and Ti 1.5 eV too high. So a change in the barrier for electrons between insulators was no better than predicting none.", "caveats": ["By our own rule, a cell is partly crystallised if its cations' strongest Bragg peak is over half a perfect crystal's. Glassy ones have 0.15 to 0.4 of it, and some lie between.", "The hybrid's gaps of these glasses can miss those of real films by about 2 eV either way. Silica's is 9.9 eV against a measured 8.9 (Afanas'ev and Stesmans, 2000), and MgO's barriers on GaN are 2.3 eV for holes and 0.1 for electrons, against a measured 1.2 and 2.8 (Supardan and colleagues, 2019)."], "quench_ps": 13.8, "partly_crystallised": false, "strongest_bragg_peak_of_the_cations": 0.391, "barriers_ev": {"electrons": 1.966, "holes": 0.834}, "r2scan_gap_at_one_k_point_ev": 2.142, "largest_force_left_ev_angstrom": 0.112, "structure_from_learned_potential": {"lattice_angstrom": [[9.567, 5.524, 0.0], [-9.567, 5.524, 0.0], [0.0, 0.0, 47.068]], "sites_fractional": [["Ga", 0.0027, 0.5008, 0.5948], ["Ga", 0.1659, 0.8325, 0.5946], ["Ga", 0.0022, 0.0008, 0.5966], ["Ga", 0.1681, 0.3319, 0.5952], ["Ga", 0.3392, 0.6711, 0.5933], ["Ga", 0.336, 0.1719, 0.5957], ["Ga", 0.5027, 0.5009, 0.5963], ["Ga", 0.6694, 0.8349, 0.5966], ["Ga", 0.5068, 0.0015, 0.5961], ["Ga", 0.6682, 0.3334, 0.5974], ["Ga", 0.8364, 0.6681, 0.5959], ["Ga", 0.8357, 0.1681, 0.5974], ["N", 0.169, 0.6681, 0.5815], ["N", 0.3375, 0.0029, 0.5835], ["N", 0.1678, 0.1659, 0.5823], ["N", 0.3359, 0.4996, 0.5821], ["N", 0.5063, 0.8372, 0.5817], ["N", 0.5036, 0.3348, 0.5825], ["N", 0.6694, 0.6685, 0.5827], ["N", 0.8358, 0.0012, 0.5831], ["N", 0.6702, 0.1693, 0.5827], ["N", 0.8343, 0.5001, 0.583], ["N", 0.9999, 0.8347, 0.5819], ["N", 0.0012, 0.3325, 0.5823], ["Ga", 0.1667, 0.6668, 0.5403], ["Ga", 0.3343, 0.0007, 0.5413], ["Ga", 0.1666, 0.1662, 0.5408], ["Ga", 0.3338, 0.4994, 0.5407], ["Ga", 0.5016, 0.8345, 0.5405], ["Ga", 0.5009, 0.3336, 0.541], ["Ga", 0.667, 0.6671, 0.5412], ["Ga", 0.8336, 0.0002, 0.5414], ["Ga", 0.6675, 0.1674, 0.5413], ["Ga", 0.8329, 0.4998, 0.5411], ["Ga", 0.9995, 0.8336, 0.5407], ["Ga", 0.9997, 0.3326, 0.5409], ["N", 0.0, 0.5, 0.5273], ["N", 0.1667, 0.8333, 0.5273], ["N", 0.0, 0.0, 0.5273], ["N", 0.1667, 0.3333, 0.5273], ["N", 0.3333, 0.6667, 0.5273], ["N", 0.3333, 0.1667, 0.5273], ["N", 0.5, 0.5, 0.5273], ["N", 0.6667, 0.8333, 0.5273], ["N", 0.5, 0.0, 0.5273], ["N", 0.6667, 0.3333, 0.5273], ["N", 0.8333, 0.6667, 0.5273], ["N", 0.8333, 0.1667, 0.5273], ["Ga", 0.0, 0.5, 0.4857], ["Ga", 0.1667, 0.8333, 0.4857], ["Ga", 0.0, 0.0, 0.4857], ["Ga", 0.1667, 0.3333, 0.4857], ["Ga", 0.3333, 0.6667, 0.4857], ["Ga", 0.3333, 0.1667, 0.4857], ["Ga", 0.5, 0.5, 0.4857], ["Ga", 0.6667, 0.8333, 0.4857], ["Ga", 0.5, 0.0, 0.4857], ["Ga", 0.6667, 0.3333, 0.4857], ["Ga", 0.8333, 0.6667, 0.4857], ["Ga", 0.8333, 0.1667, 0.4857], ["N", 0.1667, 0.6667, 0.4721], ["N", 0.3333, 1.0, 0.4721], ["N", 0.1667, 0.1667, 0.4721], ["N", 0.3333, 0.5, 0.4721], ["N", 0.5, 0.8333, 0.4721], ["N", 0.5, 0.3333, 0.4721], ["N", 0.6667, 0.6667, 0.4721], ["N", 0.8333, 1.0, 0.4721], ["N", 0.6667, 0.1667, 0.4721], ["N", 0.8333, 0.5, 0.4721], ["N", 0.0, 0.8333, 0.4721], ["N", 1.0, 0.3333, 0.4721], ["Ga", 0.1667, 0.6667, 0.4306], ["Ga", 0.3333, 1.0, 0.4306], ["Ga", 0.1667, 0.1667, 0.4306], ["Ga", 0.3333, 0.5, 0.4306], ["Ga", 0.5, 0.8333, 0.4306], ["Ga", 0.5, 0.3333, 0.4306], ["Ga", 0.6667, 0.6667, 0.4306], ["Ga", 0.8333, 1.0, 0.4306], ["Ga", 0.6667, 0.1667, 0.4306], ["Ga", 0.8333, 0.5, 0.4306], ["Ga", 0.0, 0.8333, 0.4306], ["Ga", 1.0, 0.3333, 0.4306], ["N", 0.0, 0.5, 0.417], ["N", 0.1667, 0.8333, 0.417], ["N", 0.0, 0.0, 0.417], ["N", 0.1667, 0.3333, 0.417], ["N", 0.3333, 0.6667, 0.417], ["N", 0.3333, 0.1667, 0.417], ["N", 0.5, 0.5, 0.417], ["N", 0.6667, 0.8333, 0.417], ["N", 0.5, 0.0, 0.417], ["N", 0.6667, 0.3333, 0.417], ["N", 0.8333, 0.6667, 0.417], ["N", 0.8333, 0.1667, 0.417], ["Ga", 0.0, 0.5, 0.3754], ["Ga", 0.1667, 0.8333, 0.3754], ["Ga", 0.0, 0.0, 0.3754], ["Ga", 0.1667, 0.3333, 0.3754], ["Ga", 0.3333, 0.6667, 0.3754], ["Ga", 0.3333, 0.1667, 0.3754], ["Ga", 0.5, 0.5, 0.3754], ["Ga", 0.6667, 0.8333, 0.3754], ["Ga", 0.5, 0.0, 0.3754], ["Ga", 0.6667, 0.3333, 0.3754], ["Ga", 0.8333, 0.6667, 0.3754], ["Ga", 0.8333, 0.1667, 0.3754], ["N", 0.1667, 0.6667, 0.3618], ["N", 0.3333, 1.0, 0.3618], ["N", 0.1667, 0.1667, 0.3618], ["N", 0.3333, 0.5, 0.3618], ["N", 0.5, 0.8333, 0.3618], ["N", 0.5, 0.3333, 0.3618], ["N", 0.6667, 0.6667, 0.3618], ["N", 0.8333, 1.0, 0.3618], ["N", 0.6667, 0.1667, 0.3618], ["N", 0.8333, 0.5, 0.3618], ["N", 0.0, 0.8333, 0.3618], ["N", 1.0, 0.3333, 0.3618], ["H", 0.3333, 1.0, 0.3401], ["H", 0.1667, 0.1667, 0.3401], ["H", 0.3333, 0.5, 0.3401], ["H", 0.5, 0.8333, 0.3401], ["H", 0.6667, 0.6667, 0.3401], ["H", 0.6667, 0.1667, 0.3401], ["H", 0.8333, 0.5, 0.3401], ["H", 0.0, 0.8333, 0.3401], ["H", 1.0, 0.3333, 0.3401], ["Ga", 0.9999, 0.5014, 0.0012], ["Ga", 0.1671, 0.8373, 0.0007], ["Ga", 0.9974, 0.0026, 0.9964], ["Ga", 0.1672, 0.3369, 0.0009], ["Ga", 0.3342, 0.6688, 0.0007], ["Ga", 0.3329, 0.1699, 0.0018], ["Ga", 0.5006, 0.5042, 0.9999], ["Ga", 0.6664, 0.8364, 0.9993], ["Ga", 0.5002, 0.0044, 0.0015], ["Ga", 0.668, 0.3364, 0.0], ["Ga", 0.8359, 0.6693, 0.0003], ["Ga", 0.8345, 0.1682, 0.9969], ["N", 0.1663, 0.6687, 0.014], ["N", 0.3339, 0.0035, 0.0145], ["N", 0.1638, 0.1667, 0.0135], ["N", 0.3346, 0.5029, 0.0139], ["N", 0.5012, 0.8369, 0.0138], ["N", 0.5016, 0.337, 0.0137], ["N", 0.6685, 0.671, 0.0133], ["N", 0.8327, 0.0027, 0.0121], ["N", 0.6699, 0.1703, 0.013], ["N", 0.8335, 0.502, 0.0139], ["N", 0.0001, 0.8386, 0.0128], ["N", 0.9973, 0.3332, 0.0134], ["Ga", 0.1667, 0.6669, 0.0554], ["Ga", 0.3334, 0.0003, 0.0557], ["Ga", 0.1654, 0.1658, 0.0549], ["Ga", 0.3337, 0.5002, 0.0553], ["Ga", 0.5007, 0.8337, 0.0553], ["Ga", 0.5006, 0.3341, 0.0552], ["Ga", 0.667, 0.6675, 0.0549], ["Ga", 0.8338, 0.0008, 0.0541], ["Ga", 0.6682, 0.1676, 0.0548], ["Ga", 0.8333, 0.5003, 0.0553], ["Ga", 1.0, 0.8348, 0.0546], ["Ga", 0.999, 0.3326, 0.055], ["N", 0.0, 0.5, 0.0688], ["N", 0.1667, 0.8333, 0.0688], ["N", 0.0, 0.0, 0.0688], ["N", 0.1667, 0.3333, 0.0688], ["N", 0.3333, 0.6667, 0.0688], ["N", 0.3333, 0.1667, 0.0688], ["N", 0.5, 0.5, 0.0688], ["N", 0.6667, 0.8333, 0.0688], ["N", 0.5, 0.0, 0.0688], ["N", 0.6667, 0.3333, 0.0688], ["N", 0.8333, 0.6667, 0.0688], ["N", 0.8333, 0.1667, 0.0688], ["Ga", 0.0, 0.5, 0.1104], ["Ga", 0.1667, 0.8333, 0.1104], ["Ga", 0.0, 0.0, 0.1104], ["Ga", 0.1667, 0.3333, 0.1104], ["Ga", 0.3333, 0.6667, 0.1104], ["Ga", 0.3333, 0.1667, 0.1104], ["Ga", 0.5, 0.5, 0.1104], ["Ga", 0.6667, 0.8333, 0.1104], ["Ga", 0.5, 0.0, 0.1104], ["Ga", 0.6667, 0.3333, 0.1104], ["Ga", 0.8333, 0.6667, 0.1104], ["Ga", 0.8333, 0.1667, 0.1104], ["N", 0.1667, 0.6667, 0.124], ["N", 0.3333, 1.0, 0.124], ["N", 0.1667, 0.1667, 0.124], ["N", 0.3333, 0.5, 0.124], ["N", 0.5, 0.8333, 0.124], ["N", 0.5, 0.3333, 0.124], ["N", 0.6667, 0.6667, 0.124], ["N", 0.8333, 1.0, 0.124], ["N", 0.6667, 0.1667, 0.124], ["N", 0.8333, 0.5, 0.124], ["N", 0.0, 0.8333, 0.124], ["N", 1.0, 0.3333, 0.124], ["Ga", 0.1667, 0.6667, 0.1655], ["Ga", 0.3333, 1.0, 0.1655], ["Ga", 0.1667, 0.1667, 0.1655], ["Ga", 0.3333, 0.5, 0.1655], ["Ga", 0.5, 0.8333, 0.1655], ["Ga", 0.5, 0.3333, 0.1655], ["Ga", 0.6667, 0.6667, 0.1655], ["Ga", 0.8333, 1.0, 0.1655], ["Ga", 0.6667, 0.1667, 0.1655], ["Ga", 0.8333, 0.5, 0.1655], ["Ga", 0.0, 0.8333, 0.1655], ["Ga", 1.0, 0.3333, 0.1655], ["N", 0.0, 0.5, 0.1791], ["N", 0.1667, 0.8333, 0.1791], ["N", 0.0, 0.0, 0.1791], ["N", 0.1667, 0.3333, 0.1791], ["N", 0.3333, 0.6667, 0.1791], ["N", 0.3333, 0.1667, 0.1791], ["N", 0.5, 0.5, 0.1791], ["N", 0.6667, 0.8333, 0.1791], ["N", 0.5, 0.0, 0.1791], ["N", 0.6667, 0.3333, 0.1791], ["N", 0.8333, 0.6667, 0.1791], ["N", 0.8333, 0.1667, 0.1791], ["Ga", 0.0, 0.5, 0.2207], ["Ga", 0.1667, 0.8333, 0.2207], ["Ga", 0.0, 0.0, 0.2207], ["Ga", 0.1667, 0.3333, 0.2207], ["Ga", 0.3333, 0.6667, 0.2207], ["Ga", 0.3333, 0.1667, 0.2207], ["Ga", 0.5, 0.5, 0.2207], ["Ga", 0.6667, 0.8333, 0.2207], ["Ga", 0.5, 0.0, 0.2207], ["Ga", 0.6667, 0.3333, 0.2207], ["Ga", 0.8333, 0.6667, 0.2207], ["Ga", 0.8333, 0.1667, 0.2207], ["N", 0.1667, 0.6667, 0.2343], ["N", 0.3333, 1.0, 0.2343], ["N", 0.1667, 0.1667, 0.2343], ["N", 0.3333, 0.5, 0.2343], ["N", 0.5, 0.8333, 0.2343], ["N", 0.5, 0.3333, 0.2343], ["N", 0.6667, 0.6667, 0.2343], ["N", 0.8333, 1.0, 0.2343], ["N", 0.6667, 0.1667, 0.2343], ["N", 0.8333, 0.5, 0.2343], ["N", 0.0, 0.8333, 0.2343], ["N", 1.0, 0.3333, 0.2343], ["H", 0.3333, 1.0, 0.256], ["H", 0.1667, 0.1667, 0.256], ["H", 0.3333, 0.5, 0.256], ["H", 0.5, 0.8333, 0.256], ["H", 0.6667, 0.6667, 0.256], ["H", 0.6667, 0.1667, 0.256], ["H", 0.8333, 0.5, 0.256], ["H", 0.0, 0.8333, 0.256], ["H", 1.0, 0.3333, 0.256], ["Sc", 0.4884, 0.3674, 0.7644], ["O", 0.4961, 0.1954, 0.7482], ["Y", 0.3329, 0.0347, 0.7224], ["Y", 0.7016, 0.6445, 0.7233], ["O", 0.019, 0.6827, 0.6852], ["O", 0.821, 0.1528, 0.6362], ["Sc", 0.6747, 0.1603, 0.6629], ["Sc", 0.1313, 0.6408, 0.8787], ["Sc", 0.3547, 0.4931, 0.7067], ["O", 0.2126, 0.8168, 0.7405], ["O", 0.1597, 0.0287, 0.7449], ["O", 0.9943, 0.0207, 0.9573], ["O", 0.5113, 0.9976, 0.6359], ["O", 0.9991, 0.1431, 0.6871], ["Y", 0.8576, 0.4956, 0.6635], ["O", 0.1595, 0.3353, 0.9622], ["Sc", 0.4431, 0.949, 0.8728], ["O", 0.6279, 0.9962, 0.9129], ["O", 0.968, 0.1086, 0.7437], ["O", 0.5161, 0.5109, 0.9608], ["O", 0.1641, 0.0066, 0.6845], ["O", 0.0161, 0.5015, 0.634], ["O", 0.3461, 0.6739, 0.6322], ["O", 0.0141, 0.6566, 0.9145], ["O", 0.1636, 0.4126, 0.7284], ["O", 0.3259, 0.0206, 0.8545], ["Y", 0.5751, 0.2504, 0.8293], ["O", 0.6759, 0.0007, 0.6825], ["Sc", 0.8417, 0.507, 0.9352], ["O", 0.6781, 0.5108, 0.6834], ["O", 0.006, 0.0069, 0.6365], ["Sc", 0.5743, 0.4555, 0.8771], ["O", 0.295, 0.7592, 0.8528], ["Y", 0.8394, 0.0278, 0.9175], ["O", 0.9033, 0.7969, 0.7423], ["Sc", 0.1753, 0.6796, 0.9413], ["Sc", 0.6623, 0.1769, 0.934], ["O", 0.669, 0.3273, 0.6373], ["Sc", 0.9958, 0.9775, 0.7184], ["O", 0.1959, 0.2833, 0.8545], ["Sc", 0.1852, 0.6051, 0.8187], ["O", 0.2733, 0.2993, 0.7807], ["O", 0.6058, 0.1082, 0.8571], ["Sc", 0.0074, 0.8342, 0.6603], ["O", 0.5017, 0.013, 0.9616], ["Sc", 0.1486, 0.8775, 0.8336], ["O", 0.4388, 0.5286, 0.8655], ["O", 0.1554, 0.8432, 0.6332], ["O", 0.2684, 0.6001, 0.6864], ["Sc", 0.1681, 0.1848, 0.6618], ["O", 0.3395, 0.6871, 0.9618], ["O", 0.527, 0.5018, 0.635], ["Sc", 0.2572, 0.4642, 0.7698], ["Sc", 0.166, 0.1785, 0.9402], ["Sc", 0.4971, 0.8518, 0.941], ["O", 0.8157, 0.3163, 0.6917], ["Sc", 0.1832, 0.7068, 0.7063], ["O", 0.7991, 0.8161, 0.9089], ["Sc", 0.327, 0.0088, 0.9373], ["O", 0.0712, 0.9958, 0.8605], ["O", 0.1855, 0.0279, 0.9131], ["O", 0.8684, 0.1172, 0.8715], ["O", 0.3364, 0.5569, 0.8071], ["O", 0.847, 0.8361, 0.6841], ["Sc", 0.02, 0.3533, 0.9367], ["Sc", 0.8345, 0.0047, 0.6608], ["Sc", 0.6883, 0.3005, 0.7284], ["O", 0.0889, 0.9603, 0.7998], ["O", 0.1847, 0.8449, 0.9619], ["Sc", 0.076, 0.8276, 0.7683], ["O", 0.4585, 0.5196, 0.7434], ["Y", 0.485, 0.8069, 0.6682], ["O", 0.5455, 0.6642, 0.6902], ["O", 0.5284, 0.4011, 0.8039], ["O", 0.655, 0.8299, 0.959], ["Sc", 0.9072, 0.2868, 0.7886], ["O", 0.3487, 0.3247, 0.9091], ["O", 0.0601, 0.2279, 0.912], ["O", 0.0649, 0.4803, 0.8523], ["O", 0.0034, 0.5068, 0.9612], ["O", 0.8458, 0.6724, 0.636], ["O", 0.337, 0.3328, 0.6844], ["Y", 0.3353, 0.0037, 0.6546], ["O", 0.0309, 0.7339, 0.8612], ["Sc", 0.4972, 0.3426, 0.939], ["O", 0.8279, 0.2683, 0.7481], ["Sc", 0.27, 0.1469, 0.8758], ["O", 0.6855, 0.4642, 0.7436], ["Sc", 0.1873, 0.5115, 0.649], ["O", 0.7869, 0.2933, 0.8165], ["O", 0.9752, 0.1597, 0.8048], ["Sc", 0.9658, 0.2567, 0.7201], ["Y", 0.8333, 0.2993, 0.864], ["O", 0.8384, 0.3377, 0.9134], ["O", 0.1705, 0.334, 0.6348], ["O", 0.4922, 0.1723, 0.9162], ["O", 0.1358, 0.7455, 0.8011], ["Sc", 0.0028, 0.1203, 0.8454], ["Sc", 0.3752, 0.4157, 0.8279], ["O", 0.3345, 0.1762, 0.962], ["Sc", 0.0925, 0.1161, 0.7777], ["O", 0.6706, 0.8286, 0.6366], ["Sc", 0.6734, 0.6645, 0.6574], ["O", 0.5063, 0.1766, 0.6848], ["O", 0.6708, 0.3394, 0.96], ["O", 0.8348, 0.1766, 0.9567], ["O", 0.0874, 0.4633, 0.7851], ["O", 0.1728, 0.5244, 0.9109], ["O", 0.3377, 0.1885, 0.6358], ["O", 0.834, 0.659, 0.9609], ["O", 0.6652, 0.507, 0.9162], ["O", 0.3315, 0.8431, 0.9139], ["Sc", 0.2563, 0.4191, 0.8884], ["O", 0.7077, 0.4111, 0.8598], ["Sc", 0.5058, 0.3443, 0.6625], ["Sc", 0.689, 0.6783, 0.9409], ["Y", 0.9976, 0.8361, 0.8968], ["O", 0.4347, 0.2946, 0.8542], ["O", 0.3461, 0.8774, 0.6899]]}, "structure_after_r2scan": {"lattice_angstrom": [[9.567, 5.524, 0.0], [-9.567, 5.524, 0.0], [0.0, 0.0, 47.068]], "sites_fractional": [["Ga", 0.9999, 0.4981, 0.5948], ["Ga", 0.1637, 0.8302, 0.595], ["Ga", 0.9996, 0.9979, 0.5967], ["Ga", 0.1657, 0.3289, 0.5955], ["Ga", 0.3367, 0.6686, 0.5936], ["Ga", 0.3335, 0.1688, 0.5961], ["Ga", 0.5001, 0.4979, 0.5966], ["Ga", 0.6663, 0.8315, 0.5968], ["Ga", 0.5036, 0.9985, 0.5964], ["Ga", 0.665, 0.3299, 0.5975], ["Ga", 0.8335, 0.6652, 0.5961], ["Ga", 0.8331, 0.1651, 0.5972], ["N", 0.1667, 0.6658, 0.5816], ["N", 0.3351, 0.0003, 0.5835], ["N", 0.1658, 0.1634, 0.5825], ["N", 0.3336, 0.4972, 0.5824], ["N", 0.5037, 0.8346, 0.5819], ["N", 0.5009, 0.332, 0.5827], ["N", 0.6668, 0.6656, 0.5828], ["N", 0.8332, 0.9982, 0.5832], ["N", 0.6674, 0.1663, 0.5829], ["N", 0.8315, 0.4973, 0.5831], ["N", 0.9978, 0.832, 0.5821], ["N", 0.9992, 0.3302, 0.5824], ["Ga", 0.1664, 0.6666, 0.5405], ["Ga", 0.3341, 0.0005, 0.5415], ["Ga", 0.1664, 0.166, 0.541], ["Ga", 0.3336, 0.4992, 0.5409], ["Ga", 0.5013, 0.8343, 0.5407], ["Ga", 0.5005, 0.3333, 0.5412], ["Ga", 0.6667, 0.6668, 0.5413], ["Ga", 0.8333, 0.9998, 0.5415], ["Ga", 0.667, 0.1669, 0.5414], ["Ga", 0.8325, 0.4995, 0.5412], ["Ga", 0.9993, 0.8333, 0.5409], ["Ga", 0.9995, 0.3324, 0.541], ["N", 0.0, 0.5, 0.5273], ["N", 0.1667, 0.8333, 0.5273], ["N", 0.0, 0.0, 0.5273], ["N", 0.1667, 0.3333, 0.5273], ["N", 0.3333, 0.6667, 0.5273], ["N", 0.3333, 0.1667, 0.5273], ["N", 0.5, 0.5, 0.5273], ["N", 0.6667, 0.8333, 0.5273], ["N", 0.5, 0.0, 0.5273], ["N", 0.6667, 0.3333, 0.5273], ["N", 0.8333, 0.6667, 0.5273], ["N", 0.8333, 0.1667, 0.5273], ["Ga", 0.0, 0.5, 0.4857], ["Ga", 0.1667, 0.8333, 0.4857], ["Ga", 0.0, 0.0, 0.4857], ["Ga", 0.1667, 0.3333, 0.4857], ["Ga", 0.3333, 0.6667, 0.4857], ["Ga", 0.3333, 0.1667, 0.4857], ["Ga", 0.5, 0.5, 0.4857], ["Ga", 0.6667, 0.8333, 0.4857], ["Ga", 0.5, 0.0, 0.4857], ["Ga", 0.6667, 0.3333, 0.4857], ["Ga", 0.8333, 0.6667, 0.4857], ["Ga", 0.8333, 0.1667, 0.4857], ["N", 0.1667, 0.6667, 0.4721], ["N", 0.3333, 1.0, 0.4721], ["N", 0.1667, 0.1667, 0.4721], ["N", 0.3333, 0.5, 0.4721], ["N", 0.5, 0.8333, 0.4721], ["N", 0.5, 0.3333, 0.4721], ["N", 0.6667, 0.6667, 0.4721], ["N", 0.8333, 1.0, 0.4721], ["N", 0.6667, 0.1667, 0.4721], ["N", 0.8333, 0.5, 0.4721], ["N", 0.0, 0.8333, 0.4721], ["N", 1.0, 0.3333, 0.4721], ["Ga", 0.1667, 0.6667, 0.4306], ["Ga", 0.3333, 1.0, 0.4306], ["Ga", 0.1667, 0.1667, 0.4306], ["Ga", 0.3333, 0.5, 0.4306], ["Ga", 0.5, 0.8333, 0.4306], ["Ga", 0.5, 0.3333, 0.4306], ["Ga", 0.6667, 0.6667, 0.4306], ["Ga", 0.8333, 1.0, 0.4306], ["Ga", 0.6667, 0.1667, 0.4306], ["Ga", 0.8333, 0.5, 0.4306], ["Ga", 0.0, 0.8333, 0.4306], ["Ga", 1.0, 0.3333, 0.4306], ["N", 0.0, 0.5, 0.417], ["N", 0.1667, 0.8333, 0.417], ["N", 0.0, 0.0, 0.417], ["N", 0.1667, 0.3333, 0.417], ["N", 0.3333, 0.6667, 0.417], ["N", 0.3333, 0.1667, 0.417], ["N", 0.5, 0.5, 0.417], ["N", 0.6667, 0.8333, 0.417], ["N", 0.5, 0.0, 0.417], ["N", 0.6667, 0.3333, 0.417], ["N", 0.8333, 0.6667, 0.417], ["N", 0.8333, 0.1667, 0.417], ["Ga", 0.0, 0.5, 0.3754], ["Ga", 0.1667, 0.8333, 0.3754], ["Ga", 0.0, 0.0, 0.3754], ["Ga", 0.1667, 0.3333, 0.3754], ["Ga", 0.3333, 0.6667, 0.3754], ["Ga", 0.3333, 0.1667, 0.3754], ["Ga", 0.5, 0.5, 0.3754], ["Ga", 0.6667, 0.8333, 0.3754], ["Ga", 0.5, 0.0, 0.3754], ["Ga", 0.6667, 0.3333, 0.3754], ["Ga", 0.8333, 0.6667, 0.3754], ["Ga", 0.8333, 0.1667, 0.3754], ["N", 0.1667, 0.6667, 0.3618], ["N", 0.3333, 1.0, 0.3618], ["N", 0.1667, 0.1667, 0.3618], ["N", 0.3333, 0.5, 0.3618], ["N", 0.5, 0.8333, 0.3618], ["N", 0.5, 0.3333, 0.3618], ["N", 0.6667, 0.6667, 0.3618], ["N", 0.8333, 1.0, 0.3618], ["N", 0.6667, 0.1667, 0.3618], ["N", 0.8333, 0.5, 0.3618], ["N", 0.0, 0.8333, 0.3618], ["N", 1.0, 0.3333, 0.3618], ["H", 0.3333, 1.0, 0.3401], ["H", 0.1667, 0.1667, 0.3401], ["H", 0.3333, 0.5, 0.3401], ["H", 0.5, 0.8333, 0.3401], ["H", 0.6667, 0.6667, 0.3401], ["H", 0.6667, 0.1667, 0.3401], ["H", 0.8333, 0.5, 0.3401], ["H", 0.0, 0.8333, 0.3401], ["H", 1.0, 0.3333, 0.3401], ["Ga", 1.0, 0.5004, 0.0007], ["Ga", 0.1669, 0.8348, 0.9998], ["Ga", 0.9965, 0.0009, 0.997], ["Ga", 0.1663, 0.3352, 0.0005], ["Ga", 0.3329, 0.6671, 0.0001], ["Ga", 0.3311, 0.1671, 0.0019], ["Ga", 0.4993, 0.5023, 0.0003], ["Ga", 0.6656, 0.8343, 0.9995], ["Ga", 0.499, 0.0026, 0.0017], ["Ga", 0.6674, 0.3351, 0.0006], ["Ga", 0.8349, 0.6674, 0.0001], ["Ga", 0.8342, 0.1673, 0.9977], ["N", 0.1661, 0.6674, 0.0138], ["N", 0.3324, 0.0011, 0.0144], ["N", 0.1631, 0.1657, 0.0135], ["N", 0.3333, 0.5017, 0.0138], ["N", 0.4999, 0.8349, 0.0137], ["N", 0.5001, 0.3347, 0.0138], ["N", 0.668, 0.6692, 0.0135], ["N", 0.8319, 0.0011, 0.0125], ["N", 0.6689, 0.1686, 0.0133], ["N", 0.8338, 0.501, 0.0139], ["N", 0.0002, 0.8366, 0.0126], ["N", 0.9976, 0.3328, 0.0135], ["Ga", 0.1667, 0.6668, 0.0551], ["Ga", 0.333, 0.9998, 0.0555], ["Ga", 0.1653, 0.166, 0.0549], ["Ga", 0.3332, 0.5002, 0.0551], ["Ga", 0.5002, 0.8333, 0.0551], ["Ga", 0.5003, 0.3338, 0.0552], ["Ga", 0.6671, 0.6673, 0.0549], ["Ga", 0.8336, 0.0005, 0.0542], ["Ga", 0.6679, 0.1672, 0.0549], ["Ga", 0.8336, 0.5004, 0.0552], ["Ga", 0.0002, 0.8345, 0.0544], ["Ga", 0.9992, 0.3328, 0.0549], ["N", 0.0, 0.5, 0.0688], ["N", 0.1667, 0.8333, 0.0688], ["N", 0.0, 0.0, 0.0688], ["N", 0.1667, 0.3333, 0.0688], ["N", 0.3333, 0.6667, 0.0688], ["N", 0.3333, 0.1667, 0.0688], ["N", 0.5, 0.5, 0.0688], ["N", 0.6667, 0.8333, 0.0688], ["N", 0.5, 0.0, 0.0688], ["N", 0.6667, 0.3333, 0.0688], ["N", 0.8333, 0.6667, 0.0688], ["N", 0.8333, 0.1667, 0.0688], ["Ga", 0.0, 0.5, 0.1104], ["Ga", 0.1667, 0.8333, 0.1104], ["Ga", 0.0, 0.0, 0.1104], ["Ga", 0.1667, 0.3333, 0.1104], ["Ga", 0.3333, 0.6667, 0.1104], ["Ga", 0.3333, 0.1667, 0.1104], ["Ga", 0.5, 0.5, 0.1104], ["Ga", 0.6667, 0.8333, 0.1104], ["Ga", 0.5, 0.0, 0.1104], ["Ga", 0.6667, 0.3333, 0.1104], ["Ga", 0.8333, 0.6667, 0.1104], ["Ga", 0.8333, 0.1667, 0.1104], ["N", 0.1667, 0.6667, 0.124], ["N", 0.3333, 1.0, 0.124], ["N", 0.1667, 0.1667, 0.124], ["N", 0.3333, 0.5, 0.124], ["N", 0.5, 0.8333, 0.124], ["N", 0.5, 0.3333, 0.124], ["N", 0.6667, 0.6667, 0.124], ["N", 0.8333, 1.0, 0.124], ["N", 0.6667, 0.1667, 0.124], ["N", 0.8333, 0.5, 0.124], ["N", 0.0, 0.8333, 0.124], ["N", 1.0, 0.3333, 0.124], ["Ga", 0.1667, 0.6667, 0.1655], ["Ga", 0.3333, 1.0, 0.1655], ["Ga", 0.1667, 0.1667, 0.1655], ["Ga", 0.3333, 0.5, 0.1655], ["Ga", 0.5, 0.8333, 0.1655], ["Ga", 0.5, 0.3333, 0.1655], ["Ga", 0.6667, 0.6667, 0.1655], ["Ga", 0.8333, 1.0, 0.1655], ["Ga", 0.6667, 0.1667, 0.1655], ["Ga", 0.8333, 0.5, 0.1655], ["Ga", 0.0, 0.8333, 0.1655], ["Ga", 1.0, 0.3333, 0.1655], ["N", 0.0, 0.5, 0.1791], ["N", 0.1667, 0.8333, 0.1791], ["N", 0.0, 0.0, 0.1791], ["N", 0.1667, 0.3333, 0.1791], ["N", 0.3333, 0.6667, 0.1791], ["N", 0.3333, 0.1667, 0.1791], ["N", 0.5, 0.5, 0.1791], ["N", 0.6667, 0.8333, 0.1791], ["N", 0.5, 0.0, 0.1791], ["N", 0.6667, 0.3333, 0.1791], ["N", 0.8333, 0.6667, 0.1791], ["N", 0.8333, 0.1667, 0.1791], ["Ga", 0.0, 0.5, 0.2207], ["Ga", 0.1667, 0.8333, 0.2207], ["Ga", 0.0, 0.0, 0.2207], ["Ga", 0.1667, 0.3333, 0.2207], ["Ga", 0.3333, 0.6667, 0.2207], ["Ga", 0.3333, 0.1667, 0.2207], ["Ga", 0.5, 0.5, 0.2207], ["Ga", 0.6667, 0.8333, 0.2207], ["Ga", 0.5, 0.0, 0.2207], ["Ga", 0.6667, 0.3333, 0.2207], ["Ga", 0.8333, 0.6667, 0.2207], ["Ga", 0.8333, 0.1667, 0.2207], ["N", 0.1667, 0.6667, 0.2343], ["N", 0.3333, 1.0, 0.2343], ["N", 0.1667, 0.1667, 0.2343], ["N", 0.3333, 0.5, 0.2343], ["N", 0.5, 0.8333, 0.2343], ["N", 0.5, 0.3333, 0.2343], ["N", 0.6667, 0.6667, 0.2343], ["N", 0.8333, 1.0, 0.2343], ["N", 0.6667, 0.1667, 0.2343], ["N", 0.8333, 0.5, 0.2343], ["N", 0.0, 0.8333, 0.2343], ["N", 1.0, 0.3333, 0.2343], ["H", 0.3333, 1.0, 0.256], ["H", 0.1667, 0.1667, 0.256], ["H", 0.3333, 0.5, 0.256], ["H", 0.5, 0.8333, 0.256], ["H", 0.6667, 0.6667, 0.256], ["H", 0.6667, 0.1667, 0.256], ["H", 0.8333, 0.5, 0.256], ["H", 0.0, 0.8333, 0.256], ["H", 1.0, 0.3333, 0.256], ["Sc", 0.4642, 0.3458, 0.764], ["O", 0.4726, 0.1746, 0.7486], ["Y", 0.3114, 0.0142, 0.7233], ["Y", 0.6804, 0.6259, 0.7239], ["O", 0.01, 0.6742, 0.6852], ["O", 0.8155, 0.1461, 0.636], ["Sc", 0.6702, 0.1539, 0.6624], ["Sc", 0.0739, 0.5916, 0.8768], ["Sc", 0.3384, 0.4798, 0.7068], ["O", 0.1937, 0.7966, 0.741], ["O", 0.1362, 0.0066, 0.7448], ["O", 0.9925, 0.017, 0.958], ["O", 0.5043, 0.9916, 0.6362], ["O", 0.9887, 0.1322, 0.6871], ["Y", 0.8492, 0.4882, 0.6633], ["O", 0.1556, 0.3294, 0.9619], ["Sc", 0.3962, 0.9028, 0.8695], ["O", 0.6334, 0.998, 0.9153], ["O", 0.9489, 0.0948, 0.7437], ["O", 0.5101, 0.5041, 0.9615], ["O", 0.1553, 0.9979, 0.6846], ["O", 0.009, 0.4959, 0.634], ["O", 0.3398, 0.669, 0.6324], ["O", 0.0057, 0.648, 0.9145], ["O", 0.1435, 0.3994, 0.727], ["O", 0.2816, 0.9786, 0.8544], ["Y", 0.5444, 0.2176, 0.8273], ["O", 0.6693, 0.9936, 0.6824], ["Sc", 0.834, 0.4994, 0.9353], ["O", 0.6699, 0.5026, 0.6833], ["O", 0.0003, 0.0005, 0.6365], ["Sc", 0.5398, 0.4124, 0.8784], ["O", 0.2387, 0.7124, 0.8516], ["Y", 0.8362, 0.0183, 0.9192], ["O", 0.8811, 0.7796, 0.7419], ["Sc", 0.1746, 0.6738, 0.9389], ["Sc", 0.6602, 0.1728, 0.9351], ["O", 0.6614, 0.32, 0.6373], ["Sc", 0.9771, 0.9644, 0.7179], ["O", 0.1707, 0.2594, 0.8542], ["Sc", 0.1339, 0.5579, 0.817], ["O", 0.2483, 0.274, 0.7807], ["O", 0.5613, 0.0622, 0.8549], ["Sc", 0.001, 0.8264, 0.6602], ["O", 0.4984, 0.0089, 0.962], ["Sc", 0.1066, 0.8356, 0.8328], ["O", 0.4204, 0.4992, 0.8646], ["O", 0.1523, 0.8387, 0.6336], ["O", 0.2592, 0.5911, 0.686], ["Sc", 0.1593, 0.176, 0.662], ["O", 0.336, 0.6823, 0.9612], ["O", 0.5201, 0.4954, 0.6353], ["Sc", 0.2282, 0.436, 0.7692], ["Sc", 0.1627, 0.1719, 0.9401], ["Sc", 0.4969, 0.8503, 0.941], ["O", 0.8103, 0.3087, 0.6909], ["Sc", 0.1714, 0.6928, 0.7063], ["O", 0.7902, 0.8073, 0.9101], ["Sc", 0.3244, 0.0039, 0.9363], ["O", 0.0407, 0.97, 0.8601], ["O", 0.1751, 0.0152, 0.9127], ["O", 0.8491, 0.0929, 0.8732], ["O", 0.2973, 0.5243, 0.8072], ["O", 0.8381, 0.8284, 0.6833], ["Sc", 0.0129, 0.3461, 0.9365], ["Sc", 0.8266, 0.9961, 0.6602], ["Sc", 0.6596, 0.2778, 0.7262], ["O", 0.0648, 0.932, 0.7992], ["O", 0.1854, 0.8386, 0.9611], ["Sc", 0.0484, 0.8014, 0.7674], ["O", 0.4338, 0.5004, 0.7441], ["Y", 0.477, 0.7989, 0.6685], ["O", 0.5342, 0.6533, 0.6908], ["O", 0.505, 0.3773, 0.8034], ["O", 0.6518, 0.824, 0.9596], ["Sc", 0.8672, 0.2399, 0.7867], ["O", 0.3427, 0.3128, 0.9086], ["O", 0.0566, 0.2205, 0.9118], ["O", 0.0117, 0.4336, 0.8504], ["O", 0.0024, 0.5035, 0.9608], ["O", 0.8388, 0.6659, 0.636], ["O", 0.3285, 0.3218, 0.6849], ["Y", 0.33, 0.9978, 0.6557], ["O", 0.9832, 0.6985, 0.8609], ["Sc", 0.4929, 0.3363, 0.9401], ["O", 0.7943, 0.2377, 0.7462], ["Sc", 0.2385, 0.1178, 0.8738], ["O", 0.6584, 0.4416, 0.7427], ["Sc", 0.1803, 0.5053, 0.6487], ["O", 0.7504, 0.2467, 0.8156], ["O", 0.9427, 0.1221, 0.8045], ["Sc", 0.9439, 0.2423, 0.7191], ["Y", 0.7896, 0.2524, 0.8636], ["O", 0.8327, 0.3318, 0.9131], ["O", 0.1646, 0.3276, 0.6351], ["O", 0.4927, 0.1735, 0.9174], ["O", 0.0887, 0.7029, 0.8], ["Sc", 0.9766, 0.097, 0.8453], ["Sc", 0.3513, 0.3897, 0.8272], ["O", 0.329, 0.1683, 0.9622], ["Sc", 0.0678, 0.0902, 0.7777], ["O", 0.6627, 0.821, 0.6367], ["Sc", 0.6666, 0.6581, 0.6579], ["O", 0.5041, 0.1717, 0.686], ["O", 0.6681, 0.3365, 0.9609], ["O", 0.8345, 0.1764, 0.9579], ["O", 0.0486, 0.417, 0.7837], ["O", 0.1584, 0.5117, 0.9091], ["O", 0.3321, 0.1811, 0.6362], ["O", 0.8269, 0.6519, 0.9609], ["O", 0.6562, 0.4968, 0.9159], ["O", 0.3348, 0.8411, 0.9135], ["Sc", 0.2375, 0.397, 0.888], ["O", 0.6706, 0.3663, 0.86], ["Sc", 0.4982, 0.3376, 0.6626], ["Sc", 0.6799, 0.6679, 0.9409], ["Y", 0.9807, 0.8197, 0.8967], ["O", 0.4026, 0.2587, 0.8524], ["O", 0.3352, 0.8666, 0.6906]]}, "definitions": "The barrier for holes is the channel's valence edge less the insulator's, and that for electrons is the insulator's conduction edge less the channel's. By our own rule, the glass's valence edge passes over one filled level for every 20 anions, which in oxides usually puts it 0.2 to 0.7 eV under the highest, and with nitrogen can put it further. Its conduction edge passes over up to as many empty levels that are spread over fewer than ten atoms.", "run_times": ["r²SCAN and HSE06 on the channel's crystal (4 atoms): 11 s on 16 vCPUs (Intel Xeon).", "melt, quench and vibrations of the glass with PET-MAD, 6 runs (100 atoms): 1,062 to 2,041 s each on 4 vCPUs (AMD EPYC, Intel Xeon).", "r²SCAN relaxation of the glass in the DFT code, 6 runs (100 atoms): 71 to 405 s each on 16 vCPUs (AMD EPYC, Intel Xeon).", "levels of the glass in the DFT code, once with HSE06 and twice with dielectric-dependent PBE0, 6 runs (100 atoms): 217 to 459 s each on 16 vCPUs (AMD EPYC, Intel Xeon).", "melt and quench of the insulator on the channel with PET-MAD, 10 runs (287 atoms): 608 to 1,584 s each on 16 vCPUs (AMD EPYC, Intel Xeon).", "r²SCAN relaxation of the stack in the DFT code, 10 runs (377 atoms): 322 to 886 s each on 16 vCPUs (AMD EPYC, Intel Xeon)."]}